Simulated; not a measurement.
{"formula": "WRh6Sb", "space_group": "P4/mmm", "property": "electric field gradients and quadrupole couplings", "method": {"name": "r²SCAN", "program": "dft", "known_error": "In our tests on 74 crystals, 83 quadrupole couplings of various elements lay typically 10% from the measured ones, and within 25% four times in five, though small ones can be far off."}, "notes": ["The gradients are for atoms at rest. Vzz is the tensor's principal value of largest size. A coupling is the size of eQVzz/h, for the isotope's tabulated quadrupole moment Q (Stone, IAEA, INDC(NDS)-0833, 2021). A site's number counts its element's sites in the structure's order.", "Spin–orbit coupling is left out, which can move the gradients at and beside W and Sb. In our tests it moved some heavy elements' by next to nothing, and Bi's in Bi₂Se₃ by over half.", "We haven't compared a gradient at W with measurement, so the known error doesn't cover it."], "caution": "Some of these results are doubtful; see the notes after them.", "structure": {"cell": {"a": 3.869, "c": 7.808}, "sites": [["W", "1a", 0, 0, 0], ["Rh", "1c", 0.5, 0.5, 0], ["Rh", "1d", 0.5, 0.5, 0.5], ["Rh", "4i", 0, 0.5, 0.2359], ["Sb", "1b", 0, 0, 0.5]], "relaxed_in": "r²SCAN", "starting_structure": "a guess, made by putting other elements into another crystal's structure, and relaxing or resizing it with learned potentials"}, "values": {"sites": {"W": {"Vzz_1e21_V_per_m2": 2.99, "asymmetry": 0.0}, "Rh1": {"Vzz_1e21_V_per_m2": -2.61, "asymmetry": 0.0}, "Rh2": {"Vzz_1e21_V_per_m2": -5.92, "asymmetry": 0.0}, "Rh3": {"Vzz_1e21_V_per_m2": -5.88, "asymmetry": 0.17}, "Sb": {"Vzz_1e21_V_per_m2": 6.26, "asymmetry": 0.0, "Vzz_axis": "along c", "isotope": "121Sb", "quadrupole_coupling_size_MHz": 82.3, "highest_NQR_line_MHz": 24.7}}}, "ground_state": {"method": "r²SCAN", "program": "dft", "energy_above_hull_meV_per_atom": 0, "magnetic_order": "none"}, "notes_on_the_results": {"notes": ["By Löwdin's projections, Sb's p orbital along the axis of Vzz holds 1.06 electrons, and the two across it 1.08 each on average. These counts move charge from anions to cations, so they compare only between sites with like neighbours, and to about 0.03 electron. In our tests an imbalance of under 0.2 electron followed the gradient poorly.", "At W, Rh1, Rh2 and Rh3, a coarser mesh of k-points may change the gradient by up to a quarter, or by 0.04 × 10²¹ V/m² where it is small."]}, "run_times": {"this_property": ["r²SCAN single point with electric field gradients (8 atoms, 3,388 k-points): 16 s on 16 vCPUs (AMD EPYC).", "r²SCAN single point with electric field gradients (8 atoms, 1,568 k-points): 27 s on 4 vCPUs (AMD EPYC).", "r²SCAN single point (8 atoms, 810 k-points): 23 s on 4 vCPUs (AMD EPYC).", "Together these used 7.6 vCPU-minutes."]}}